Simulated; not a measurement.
{"formula": "Zr4RuPd", "space_group": "Cmmm", "property": "plasma frequency and Fermi velocity", "method": {"name": "r²SCAN", "program": "The DFT code and BoltzTraP2 26.3.1", "known_error": "In our tests on 28 metals, its plasma frequencies missed the measured ones by 13% in the median and were mostly too high, most of all in the magnets Fe and FeSn, at 1.7 and 2.6 times the measured."}, "notes": ["BoltzTraP2 interpolated the bands from 754 irreducible k-points. The sums over the Fermi surface are at 300 K, without spin–orbit coupling. The plasma frequency is Drude's, unscreened. All electrons are taken to have one mean free path λ, which isn't calculated. Correlations that make electrons heavier are left out."], "values": {"plasma_frequency_eV": 3.71, "rms_fermi_velocity_1e5_m_per_s": 3.77, "resistivity_times_mean_free_path_1e-16_ohm_m2": 14.7, "lowest_plasma_frequency_eV": 2.99, "highest_plasma_frequency_eV": 4.22, "resistivity_times_mean_free_path_along_best_axis_1e-16_ohm_m2": 11.2, "resistivity_times_mean_free_path_along_worst_axis_1e-16_ohm_m2": 19.5}, "structure": {"cell": {"a": 4.683, "b": 10.728, "c": 4.665}, "sites": [["Zr", "4i", 0, 0.3445, 0], ["Zr", "4j", 0, 0.1527, 0.5], ["Ru", "2a", 0, 0, 0], ["Pd", "2c", 0.5, 0, 0.5]], "relaxed_in": "r²SCAN", "starting_structure": "a calculated one from the Open Quantum Materials Database"}, "ground_state": {"method": "r²SCAN", "program": "dft", "energy_above_hull_meV_per_atom": 38, "magnetic_order": "none"}, "notes_on_the_results": {"notes": ["The plasma frequency is 4.22 eV along c, 3.80 along a and 2.99 along b, with a root mean square of 3.71. On their own k-mesh, these sums have 0.72 states per eV and atom at the Fermi level.", "The resistivity times λ is 11.2 × 10⁻¹⁶ Ω m² along c, 15.8 along a and 19.5 along b, with a harmonic mean of 14.7."]}, "run_times": {"this_property": ["r²SCAN single point with band energies (6 atoms, 420 k-points, bands at 117 k-points): 15 s on 4 vCPUs (Intel Xeon).", "r²SCAN single point with band energies, 4 runs (6 atoms, 420 k-points): from 8 s (bands at 754 k-points) to 11 s (bands at 320 k-points) on 16 vCPUs, summing to 39 s.", "BoltzTraP2, band interpolation and Boltzmann transport, 3 runs (6 atoms, 6 bands): from 6 s (117 irreducible k-points) to 8 s (754 irreducible k-points) on 4 vCPUs (AMD EPYC), summing to 21 s.", "Together these used 13 vCPU-minutes."]}}